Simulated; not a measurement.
{"fragment": "SiH4", "formula": "SiH4", "covered_by": "CH3*, 6 in the cell, or 4.8 a nm²", "face": "tetragonal WSi₂(112)", "about": "Part of a network of reactions for the thermal atomic layer deposition of WSi2 on itself. The slab was cut from the crystal at rev-vdW-DF2's lattice (a = 3.226, c = 7.858 Å), and is 8.4 Å thick, with its lowest 57% of atoms held and Si outermost. In rev-vdW-DF2 it had the lowest surface energy of 19 endings of 9 low-index faces that aren't polar, each in its smallest cell, at chemical potentials midway between those of the film's equilibria with its two neighbouring solids. In rev-vdW-DF2's tests of this slab with Cl, CO and an adatom, a finer k-mesh than the energies' moved an energy of adsorption by up to 0.005 eV (0.3%), a wider cell (where the site was the same) by 0.04 eV (2.4%), and more held layers by 0.09 eV (5.5%), where the percentages are of those energies' mean size. Its outer atoms shift off their symmetric places, in patterns that lie within 0.02 eV a cell of one another. The film is taken to be this form of the crystal, though it may grow in another, or be amorphous.", "method": "Plane-wave PAW DFT in our DFT code. rev-vdW-DF2 made the structures and vibrations, from starts that learned potentials proposed, and r²SCAN+rVV10, optB88-vdW and RPBE are single points on those structures. optB88-vdW is close kin to rev-vdW-DF2, so their agreement shows little. RPBE has no dispersion, so it binds large fragments too weakly, to the slab and to each other. A star marks what is adsorbed. Energies are electronic, with no zero-point energy unless they say so. PET-MAD ran with D3 dispersion. The slab is W24Si60, with its lowest 48 atoms held, in a cell of 1.24 nm² by 27.5 Å, with a dipole correction. Its k-mesh is 2×2 shifted for structures and 3×3 for energies, which are extrapolated from a Gaussian smearing of 0.2 eV. Each energy had a search for lower electronic states. rev-vdW-DF2's also tested for a magnet, and the other methods have spin only where it found one. In a bond or a structure the slab's atoms are marked (s) and the layer's (l), and z is from the slab's highest atom under the layer alone. Atoms count as bonded within 1.22 times the sum of their covalent radii plus 0.1 Å, and hollows of different stacking aren't told apart. Wavenumbers are with the slab held still, so by the reduced mass the stretch of a bond to one of its atoms is too low, by up to about half where that atom is much the lighter. The layer is held still too, so the stretch of a heavy atom's bond to one of its light atoms can be several times too low. The layer's copies are spectators, and whatever the equation names is added to them. Every structure has that same count, which stay whole on the slab but are arranged anew, and its energy is taken against the layer alone, as its own search arranged it, which needn't be the lowest way. What is added can squeeze the spectators into the rest of a small cell, which can cost more than on a wide face at this coverage. Only a metal atom that is added, bare or in a complex, may bond to spectators, and not if one of its ligands is their like. Any other bond to one counts as another species, and so as another step. Whether such a layer would form, or last at a process's temperature, isn't tested here.", "the_layer_alone_in_rev-vdW-DF2": {"copies_by_their_bonds": {"C to 1 Si": 6}}, "known_errors": ["Against 9 binding energies of H, O and small molecules on Ru, Rh and Ir, derived from measurements, the mean absolute error was 0.33 eV (29% of the mean size) in rev-vdW-DF2, 0.49 (43%) in r²SCAN+rVV10, 0.33 (29%) in optB88-vdW and 0.29 (25%) in RPBE. In rev-vdW-DF2, all of them were too strong. RPBE's error is mostly that of NH₃ and two alkanes, which it binds too weakly or not at all. In rev-vdW-DF2, 7 differences between them of over 0.2 eV (0.61 on average) were 25% off, and 100% had the right sign. So rev-vdW-DF2 missed our pass mark (0.2 eV and 25%, with differences under 50% off and 85% right in sign). Trends between faces are barely tested. No measured case had a halogen, a precursor or a large ligand, or was on Mo or a compound.", "That check is of clean faces. Among spectators only two values were checked, water's binding among O on Ru and CO's barrier to burning among O on Rh (with 0.44 of a layer, against the measured 0.5), and the mean absolute error was 0.18 eV (20% of the mean size) in rev-vdW-DF2, 0.33 (37%) in r²SCAN+rVV10, 0.18 (21%) in optB88-vdW and 0.27 (30%) in RPBE. These are too few for a pass.", "A lower arrangement may exist. A fragment that is no step's reactant has seldom had such a start.", "Of 161 random states and tops on covered faces, a search twice as long from another seed found one lower by over 0.1 eV for 29 (18%), by 1.12 eV at most, and only a higher one for 25. It found one for 1 of the 2 that had none.", "In 14 random cases with no spin in the narrower cells, VASP's r²SCAN+rVV10 gave the saddles' heights over their two ends within 0.008 eV of this program's on average (1.0% of their mean size), and 0.04 eV at worst."], "search": "The learned potential PET-MAD relaxed 56 starts, and then 32 changes to the lowest. The starts brought the free molecule down onto the layer or into a hole in it, or took its poses from the clean face, so a lower form may lie behind a barrier. Another learned potential relaxed the lowest again. DFT relaxed 5 of the proposed structures.", "reaction": "SiH4(g) → SiH4*", "its_energy_eV": {"covered": {"rev-vdW-DF2": -0.17, "r²SCAN+rVV10": -0.18, "optB88-vdW": -0.24, "RPBE": 0.16, "range": "0.40 eV, 213% of their mean size (0.07 eV without RPBE)", "signs": "differ, but only by RPBE's"}, "clean": {"rev-vdW-DF2": -0.23, "r²SCAN+rVV10": -0.23, "optB88-vdW": -0.28, "RPBE": 0.1}}, "rise_from_the_clean_face_eV": {"rev-vdW-DF2": 0.06, "r²SCAN+rVV10": 0.05, "optB88-vdW": 0.04, "RPBE": 0.05, "range": "0.02 eV, of values near zero (0.02 eV without RPBE)", "signs": "agree"}, "in_rev-vdW-DF2": {"bonded": "it lies clear of the slab", "bonded_on_the_clean_face": "no bond to the slab", "bonds_to_the_slab_Å": "none, and the nearest contact is 3.47 Å", "own_bonds_Å": {"Si1–H2": 1.49, "Si1–H3": 1.49, "Si1–H4": 1.49, "Si1–H5": 1.49}, "bader_charge_e": 0.0, "bader_charges_e": {"Si1": 2.62, "H2": -0.65, "H3": -0.66, "H4": -0.65, "H5": -0.66}, "work_function_eV": {"the_layer_alone": 4.12, "with_it": 4.12}, "wavenumbers_cm-1": "43 50 54 112 181 183 883 886 887 948 948 2164 2174 2178 2180", "to_the_nearest_spectators_Å": ["Si1–H(l) 3.23", "Si1–H(l) 3.24", "Si1–H(l) 3.31"], "structure_Å": "Si1 0.00 0.00 4.23; H2 1.03 1.04 4.51; H3 0.43 -1.30 4.81; H4 -0.16 -0.15 2.75; H5 -1.31 0.40 4.82; H(l) 2.34 -1.14 2.32; H(l) -1.16 2.34 2.32; H(l) -0.64 -2.60 2.28"}, "run_times": ["a search for a fragment's layers with the learned potential PET-MAD (156 atoms): 7,983 s on 16 vCPUs (AMD EPYC).", "anneals by molecular dynamics, and relaxations with a learned potential, and not DFT (108 atoms): 103 s on one shared H100.", "relaxations with a learned potential, and not DFT, 2 runs (108 to 113 atoms): 1 to 2 s each on one shared H100.", "rev-vdW-DF2 relaxation of a slab in our DFT code, 6 runs (108 to 113 atoms): 119 to 518 s each on 16 vCPUs (AMD EPYC, Intel Xeon).", "rev-vdW-DF2 single point on a slab in our DFT code, with a search for lower electronic states, 4 runs (108 to 113 atoms): 53 to 310 s each on 16 vCPUs (AMD EPYC, Intel Xeon).", "a search for a fragment's poses with the learned potential PET-MAD (89 atoms): 140 s on 16 vCPUs (AMD EPYC).", "a search for a fragment's poses among spectators with the learned potential PET-MAD (113 atoms): 444 s on 16 vCPUs (AMD EPYC).", "r²SCAN+rVV10 single point on a slab in our DFT code, with a search for lower electronic states, 2 runs (108 to 113 atoms): 257 to 350 s each on 16 vCPUs (Intel Xeon).", "optB88-vdW single point on a slab in our DFT code, with a search for lower electronic states, 2 runs (108 to 113 atoms): 39 to 76 s each on 16 vCPUs (AMD EPYC, Intel Xeon).", "RPBE single point on a slab in our DFT code, with a search for lower electronic states, 2 runs (108 to 113 atoms): 44 to 64 s each on 16 vCPUs (AMD EPYC, Intel Xeon).", "rev-vdW-DF2 force constants of an adsorbate by finite differences in our DFT code (113 atoms): 375 s on 16 vCPUs (AMD EPYC)."]}